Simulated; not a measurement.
{"formula": "Ba2Mg12Ge7", "space_group": "P-3", "property": "Bader charges", "method": {"name": "r²SCAN, with Bader's analysis of the density", "program": "our DFT code", "known_error": "In our tests on over 100 crystals, our DFT code's and VASP's mean charges of an element differed by 0.01 e in the median, and by about 0.3 e at most, in perchlorates, where our DFT code's match a calculation with all the electrons."}, "notes": ["Sites are numbered by element in the order of the structure's list, and are given only where an element's atoms differ by 0.05 e or more.", "A Bader charge is not an oxidation state: in a salt it's usually smaller, and in an alloy it also counts how the atoms share the space.", "Our own script averages the atoms' charges, and gives any maximum of the density on a bond between two like atoms of a non-metal or metalloid to those atoms."], "caution": "The crystal's structure or ground state is in some doubt; see the notes after the results.", "structure": {"cell": {"a": 11.098, "c": 4.438}, "sites": [["Ba", "2d", "1/3", "2/3", 0.2423], ["Mg", "6g", 0.0503, 0.4285, 0.7479], ["Mg", "6g", 0.1099, 0.2535, 0.2403], ["Ge", "1a", 0, 0, 0], ["Ge", "6g", 0.1133, 0.7038, 0.7445]], "relaxed_in": "r²SCAN", "starting_structure": "a calculated one from the Alexandria database"}, "values": {"mean_charges_e": {"Ba": 1.22, "Mg": 1.51, "Ge": -2.94}, "charges_of_unlike_sites_e": {"Ge1": -2.74, "Ge2": -2.97}, "mean_basin_volumes_Å3": {"Ba": 28.0, "Mg": 7.6, "Ge": 46.7}}, "ground_state": {"method": "r²SCAN", "program": "our DFT code", "energy_above_hull_meV_per_atom": 15, "magnetic_order": "none"}, "notes_on_the_results": {"notes": ["The remaining notes are on the crystal's structure and ground state.", "In r²SCAN, a gap as narrow as this crystal's is often half the real one, or less."]}, "run_times": {"this_property": ["Our DFT code, r²SCAN single point with Bader charges (21 atoms, 84 k-points): 13 s on 16 vCPUs (AMD EPYC)."]}}